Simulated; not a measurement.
{"formula": "Cu2MgSnSe4", "space_group": "Pmn2_1", "property": "effective masses", "method": {"name": "r²SCAN without spin–orbit coupling or phonons, as the bare bands' conductivity masses, averaged over each edge's carriers at 300 K", "program": "The DFT code and BoltzTraP2 26.3.1"}, "notes": ["A carrier's mass is the harmonic mean over directions.", "The distance to the next band is the least at one k-point, among the states within 0.1 eV of the edge.", "A density-of-states mass gives the effective density of states at 300 K, and can lie under the conductivity mass where a band isn't parabolic.", "Spin–orbit coupling on its heavy atoms can change the masses markedly.", "The remaining notes are on the crystal's structure and ground state.", "r²SCAN puts Cu's and Ag's filled d levels too high, so such a compound's gap is typically 0.6 to 1.1 eV too narrow, and can close."], "caution": "Some of these results are doubtful; see the notes after them.", "structure": {"cell": {"a": 8.169, "b": 7.024, "c": 6.703}, "sites": [["Cu", "4b", 0.2501, 0.1702, 0], ["Mg", "2a", 0, 0.3342, 0.4959], ["Sn", "2a", 0, 0.6694, 0.9969], ["Se", "2a", 0, 0.3198, 0.8822], ["Se", "2a", 0, 0.6851, 0.3819], ["Se", "4b", 0.2504, 0.1495, 0.3599]], "relaxed_in": "r²SCAN", "starting_structure": "a calculated one from the Open Quantum Materials Database"}, "values": {"electron_mass_mₑ": 0.1, "electron_masses_by_direction_mₑ": {"along c": 0.092, "along a": 0.11, "along b": 0.11}, "electron_density_of_states_mass_mₑ": 0.09, "effective_density_of_conduction_states_at_300_K_per_cm3": 6.7e+17, "conduction_bottom_at": "Γ", "distance_to_the_next_conduction_band_eV": 0.52, "hole_mass_mₑ": 0.91, "hole_masses_by_direction_mₑ": {"along a": 0.42, "along c": 1.9, "along b": 2.5}, "hole_density_of_states_mass_mₑ": 1.3, "effective_density_of_valence_states_at_300_K_per_cm3": 3.7e+19, "valence_top_at": "Γ", "distance_to_the_next_valence_band_eV": 0.0}, "ground_state": {"method": "r²SCAN", "program": "dft", "energy_above_hull_meV_per_atom": 25, "magnetic_order": "none"}, "notes_on_the_results": {"notes": ["The gap of these bands, 0.29 eV, is well under HSE06's with spin–orbit coupling, 0.97, so a light band's mass is probably too light."], "on_the_method": {"known_error": "These bands' gap is far from HSE06's, which our tests don't cover, and a light band's mass can then be off by a factor of two or more."}}, "run_times": {"this_property": ["r²SCAN single point with band energies, 6 runs (16 atoms, 72 k-points): from 21 s (bands at 36 k-points) to 84 s (bands at 320 k-points) on 16 vCPUs (AMD EPYC), summing to 4.8 min.", "BoltzTraP2, band interpolation and Boltzmann transport (16 atoms, 5 bands, 396 irreducible k-points): 18 s on 4 vCPUs (AMD EPYC).", "Together these used 79 vCPU-minutes."]}}